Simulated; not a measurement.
{"formula": "Ag8GeS6", "space_group": "Pna2_1", "property": "relaxed structure and ground state", "method": {"name": "HSEsol", "program": "dft", "in_general": "The crystal is relaxed with density functional theory in a plane-wave PAW code, using HSEsol, a hybrid of PBEsol with a quarter of exact exchange at short range, with spin. DFT starts from a learned potential's guess (PET-MAD or PET-OMat) where that lies near the starting structure, and from the starting structure too where the guess goes far. A few collinear magnetic orders are tried wherever a moment survives, and the relaxation keeps the starting symmetry unless such an order lowers it. All this is at 0 K, for perfectly ordered crystals, without zero-point energy, spin–orbit coupling, a Hubbard U or long-range dispersion forces. Here r²SCAN relaxes each crystal first and searches its magnetic orders. HSEsol then relaxes it again on a coarser k-mesh, and its energy is corrected to the usual mesh by the change that r²SCAN shows between the two. In HSE06, where we tested it, that leaves an error of about 2 meV per atom in an insulator, and up to 20 in a metal. Where both functionals give a crystal no moments and a gap of over 0.15 eV, and r²SCAN shows that the coarser mesh displaces its structure, that is corrected in the same way.", "caveats": ["HSEsol keeps HSE06's screening length, which HSE06's authors chose partly by its agreement with 13 solids' measured band gaps, and this crystal may have been among them."]}, "values": {"volume_Å3_per_atom": 19.48, "density_g_per_cm3": 6.41, "formation_energy_eV_per_atom": -0.228, "band_gap_eV": 1.47, "least_direct_gap_eV": 1.47, "magnetic_order": "none"}, "structure": {"cell": {"a": 15.012, "b": 7.414, "c": 10.502}, "sites": [["Ag", "4a", 0.0152, 0.0138, 0], ["Ag", "4a", 0.0602, 0.2291, 0.2293], ["Ag", "4a", 0.067, 0.5643, 0.9113], ["Ag", "4a", 0.088, 0.5936, 0.5905], ["Ag", "4a", 0.1299, 0.2501, 0.7662], ["Ag", "4a", 0.225, 0.0004, 0.9771], ["Ag", "4a", 0.2268, 0.8771, 0.5783], ["Ag", "4a", 0.2409, 0.632, 0.8004], ["Ge", "4a", 0.1239, 0.7283, 0.243], ["S", "4a", 0.0041, 0.7281, 0.1216], ["S", "4a", 0.1131, 0.8177, 0.7598], ["S", "4a", 0.1228, 0.2664, 0.0019], ["S", "4a", 0.1211, 0.4902, 0.3687], ["S", "4a", 0.1278, 0.9693, 0.3678], ["S", "4a", 0.2417, 0.726, 0.119]], "relaxed_in": "HSEsol", "starting_structure": "a measured one from the Crystallography Open Database", "before_relaxation": {"space_group": "Pna2_1", "cell": {"a": 15.149, "b": 7.476, "c": 10.589}, "sites": [["Ag", "4a", 0.0169, 0.0104, 0], ["Ag", "4a", 0.0622, 0.2257, 0.2348], ["Ag", "4a", 0.0677, 0.5617, 0.9165], ["Ag", "4a", 0.0813, 0.5908, 0.5939], ["Ag", "4a", 0.127, 0.2231, 0.7741], ["Ag", "4a", 0.2237, 0, 0.9797], ["Ag", "4a", 0.2273, 0.8842, 0.5822], ["Ag", "4a", 0.2412, 0.6277, 0.8034], ["Ge", "4a", 0.1243, 0.7285, 0.2495], ["S", "4a", 0.0046, 0.73, 0.1295], ["S", "4a", 0.1136, 0.8131, 0.763], ["S", "4a", 0.1224, 0.2668, 0.009], ["S", "4a", 0.1225, 0.49, 0.3725], ["S", "4a", 0.1274, 0.9684, 0.3741], ["S", "4a", 0.2418, 0.7335, 0.1275]]}}, "measured": ["Measured at an unlisted temperature: a = 15.149 Å, b = 7.476 Å and c = 10.589 Å (Eulenberger, Monatshefte für Chemie - Chemical Monthly, 1977; COD 9009692). The relaxed volume is 2.5% smaller. In the measured cell, the relaxed fractional coordinates put every atom within 0.21 Å of its measured place."], "notes_on_the_results": {"notes": ["Relaxed Ag₈GeS₆: space group Pna2_1, 60 atoms in the primitive cell, 19.48 Å³ per atom, 6.41 g/cm³", "Neighbours: Ag1 has 4 S (3 at 2.47 to 2.56 and 1 at 3.26 Å) and 2 Ag at 2.97 and 3.16 Å [AgS₄, with angles of 89 to 133°; 1 more S at 3.57 Å]. Ag2 has 4 S at 2.58 to 2.65 Å and 4 Ag (2 at 2.97, 1 at 3.11 and 1 at 3.16 Å) [AgS₄ tetrahedron, angles 96 to 119°]. Ag3 has 4 S at 2.55 to 2.89 Å and 4 Ag at 2.90 to 3.21 Å. Ag4 has 3 S (1 at 2.46, 1 at 2.50 and 1 at 2.78 Å) and 6 Ag at 2.96 to 3.21 Å. Ag5 has 4 S (2 at 2.48, 1 at 2.53 and 1 at 3.22 Å) and 4 Ag at 2.94 to 3.31 Å. Ag6 has 4 S (3 at 2.51 to 2.58 and 1 at 3.14 Å) and 5 Ag at 3.07 to 3.31 Å. Ag7 has 4 S at 2.53 to 2.75 Å and 3 Ag (2 at 2.96 and 1 at 3.07 Å) [AgS₄, with angles of 89 to 140°]. Ag8 has 2 S at 2.40 and 2.42 Å (172° apart) and 4 Ag at 2.90 to 3.20 Å. Ge has 4 S (3 at 2.20 and 1 at 2.22 Å) [GeS₄ tetrahedron]. S1, S4 and S5 have 1 Ge at 2.20 to 2.22 Å and 4 Ag at 2.42 to 2.89 Å. S2 has 8 Ag (5 at 2.40 to 2.65 and 3 at 3.14 to 3.26 Å). S3 has 6 Ag at 2.47 to 2.58 Å. S6 has 1 Ge at 2.20 Å and 3 Ag (1 at 2.48, 1 at 2.53 and 1 at 2.66 Å). The shortest Ag–Ge distance is 3.67 Å.", "DFT ends in this structure both from the starting structure and from a learned potential's guess. Those two relaxations were in r²SCAN, from whose result HSEsol went on.", "Formation energy: −0.228 eV per atom, from fcc Ag (space group Fm-3m), Ge (space group Fd-3m) and orthorhombic S₈ (space group Fddd).", "Magnetism: no moments.", "r²SCAN had relaxed the crystal to 20.13 Å³ per atom.", "Band gap (HSEsol): 1.47 eV, direct, at Γ. On this structure r²SCAN's gap is 0.97 eV, and direct."]}, "run_times": {"this_calculation": ["The learned potential PET-MAD, first guess at the structure, which DFT may not use (60 atoms): 21 s on 4 vCPUs (AMD EPYC).", "r²SCAN single point, 6 runs (60 atoms): from 40 s (32 k-points) to 88 s (12 k-points, spin-polarised) on 16 vCPUs, summing to 6.5 min.", "r²SCAN single point (60 atoms, 4 k-points): 29 s on 4 vCPUs (AMD EPYC).", "r²SCAN relaxation, 2 runs (60 atoms): 56 s (12 k-points, 6 steps) and 80 s (16 k-points, 7 steps) on 16 vCPUs (AMD EPYC).", "HSEsol single point, 4 runs (60 atoms, 4 k-points): 4.3 to 9.6 min each on 32 vCPUs, summing to 23 min.", "HSEsol relaxation (60 atoms, 4 k-points, 8 steps): 32 min on 32 vCPUs (AMD EPYC).", "r²SCAN single point with band energies, 2 runs (60 atoms, 24 k-points): 63 s (bands at 4 k-points) and 4.3 min (bands at 58 k-points) on 16 vCPUs (AMD EPYC).", "Together these used 33 vCPU-hours."]}}